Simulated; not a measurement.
{"formula": "BiZrNbO6", "space_group": "P-31c", "property": "spin–orbit splittings at the band edges", "method": {"name": "r²SCAN with spin–orbit coupling", "program": "dft", "known_error": "In our tests on 11 semiconductors with no atom heavier than tellurium, r²SCAN's split-off energies were typically 5% under the measured ones (in Carrier and Wei, arXiv:cond-mat/0403409), while its gaps are usually too narrow, and its spin splittings have had only one test against measurement (Sakano et al., arXiv:1205.3005)."}, "notes": ["The bands, and so the gap, were made self-consistent with spin–orbit coupling, with no atom moved.", "The crystal has an inversion, which with time reversal keeps every level twofold, so no band's spins are split.", "The remaining notes are on the crystal's structure and ground state.", "With spin–orbit coupling a gap in r²SCAN is usually too narrow, so it needn't be nearer the real one than the gap without."], "values": {"r²SCAN_gap_without_the_coupling_eV": 2.29, "r²SCAN_gap_with_the_coupling_eV": 2.0, "valence_top_at": "Γ", "conduction_bottom_at": "H", "valence_spin_splitting_meV": 0, "valence_spin_splitting_coefficient_α_eV_Å": 0, "conduction_spin_splitting_meV": 0, "conduction_spin_splitting_coefficient_α_eV_Å": 0}, "structure": {"cell": {"a": 5.42, "c": 9.764}, "sites": [["Bi", "2b", 0, 0, 0], ["Zr", "2c", "1/3", "2/3", 0.25], ["Nb", "2d", "2/3", "1/3", 0.25], ["O", "12i", 0.0141, 0.3699, 0.6389]], "relaxed_in": "r²SCAN", "starting_structure": "a calculated one from the Alexandria database"}, "ground_state": {"method": "r²SCAN", "program": "dft", "energy_above_hull_meV_per_atom": 77, "magnetic_order": "none"}, "notes_on_the_results": {"notes": ["Without the coupling, neither edge is a threefold level that lies clear of the other bands, so no split-off energy is given.", "The remaining notes are on the crystal's structure and ground state.", "Without spin–orbit coupling, a wide gap in r²SCAN of an oxide of Bi is typically within about 10% of the measured edge of absorption."]}, "run_times": {"this_property": ["r²SCAN+SOC single point with band energies (18 atoms, 48 k-points, with a search for the band edges over many further k-points): 18 s on 16 vCPUs (AMD EPYC)."]}}